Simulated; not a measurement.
{"formula": "C12H16INO2S", "space_group": "P2_1", "property": "electric field gradients and quadrupole couplings", "method": {"name": "r²SCAN+rVV10", "program": "dft", "known_error": "In our tests on 74 crystals, 83 quadrupole couplings of various elements lay typically 10% from the measured ones, and within 25% four times in five, though small ones can be far off."}, "notes": ["The gradients are for atoms at rest. Vzz is the tensor's principal value of largest size. A coupling is the size of eQVzz/h, for the isotope's tabulated quadrupole moment Q (Stone, IAEA, INDC(NDS)-0833, 2021). A site's number counts its element's sites in the structure's order.", "Spin–orbit coupling is left out, which can move the gradients at and beside I. In our tests it moved some heavy elements' by next to nothing, and Bi's in Bi₂Se₃ by over half.", "Our tests had no ²H, and no ¹⁴N in a molecule. Where water or a CH₃, NH₃ or NH₄ group turns, a measured coupling is an average, and can be far smaller.", "The remaining notes are on the crystal's structure and ground state.", "In a crystal of molecules, the gap in r²SCAN+rVV10 was typically 35 to 45% narrower than by G₀W₀ in our tests.", "With spin–orbit coupling a gap in r²SCAN+rVV10 is usually too narrow, so it needn't be nearer the real one than the gap without."], "caution": "Some of these results are doubtful; see the notes after them.", "structure": {"cell": {"a": 7.316, "b": 7.487, "c": 11.908, "beta": 93.16}, "sites": [["C", "2a", -0.0106, 0, 0.4781], ["C", "2a", 0.0883, 0.8434, 0.2785], ["C", "2a", 0.0935, 0.389, 0.7071], ["C", "2a", 0.1442, 0.4639, 0.606], ["C", "2a", 0.1729, 0.958, 0.4644], ["C", "2a", 0.1657, 0.6242, 0.9531], ["C", "2a", 0.2193, 0.8756, 0.3649], ["C", "2a", 0.2451, 0.8086, 0.9764], ["C", "2a", 0.3159, 0.8614, 0.8628], ["C", "2a", 0.318, 1.0044, 0.5529], ["C", "2a", 0.3991, 0.6891, 0.8188], ["C", "2a", 0.3971, 0.1696, 0.1525], ["H", "2a", 0.0491, 0.5625, 0.4445], ["H", "2a", 0.0309, 0.6341, 0.9083], ["H", "2a", 0.1256, 0.7807, 0.201], ["H", "2a", 0.1427, 0.9016, 1.0045], ["H", "2a", 0.1547, 0.542, 0.0279], ["H", "2a", 0.2005, 0.9031, 0.8069], ["H", "2a", 0.2869, 0.4914, 0.5925], ["H", "2a", 0.2642, 1.0149, 0.6362], ["H", "2a", 0.3601, 0.838, 0.3532], ["H", "2a", 0.3571, 0.8, 0.0409], ["H", "2a", 0.378, 0.1347, 0.5347], ["H", "2a", 0.3477, 0.038, 0.1739], ["H", "2a", 0.3721, 0.6757, 0.728], ["H", "2a", 0.3587, 0.2023, 0.0652], ["H", "2a", 0.4147, 0.9704, 0.8674], ["H", "2a", 0.4293, 0.9071, 0.5563], ["O", "2a", 0.1741, 0.246, 0.9015], ["O", "2a", 0.4251, 0.2981, 0.7709], ["N", "2a", 0.302, 0.5465, 0.8797], ["S", "2a", 0.258, 0.3548, 0.8189], ["I", "2a", 0.2426, 0.3512, 0.2529]], "relaxed_in": "r²SCAN+rVV10", "starting_structure": "a measured one from the Crystallography Open Database"}, "values": {"sites": {"C1": {"Vzz_1e21_V_per_m2": 2.8, "asymmetry": 0.11}, "C2": {"Vzz_1e21_V_per_m2": 3.18, "asymmetry": 0.22}, "C3": {"Vzz_1e21_V_per_m2": -2.05, "asymmetry": 0.3}, "C4": {"Vzz_1e21_V_per_m2": 2.9, "asymmetry": 0.22}, "C5": {"Vzz_1e21_V_per_m2": 3.48, "asymmetry": 0.21}, "C6": {"Vzz_1e21_V_per_m2": 3.6, "asymmetry": 0.18}, "C7": {"Vzz_1e21_V_per_m2": 2.92, "asymmetry": 0.04}, "C8": {"Vzz_1e21_V_per_m2": 0.84, "asymmetry": 0.84}, "C9": {"Vzz_1e21_V_per_m2": 1.1, "asymmetry": 0.64}, "C10": {"Vzz_1e21_V_per_m2": 0.65, "asymmetry": 0.58}, "C11": {"Vzz_1e21_V_per_m2": 3.18, "asymmetry": 0.34}, "C12": {"Vzz_1e21_V_per_m2": 4.31, "asymmetry": 0.25}, "H1": {"Vzz_1e21_V_per_m2": 2.85, "asymmetry": 0.07, "isotope": "2H", "quadrupole_coupling_size_MHz": 0.197, "highest_NQR_line_MHz": 0.151}, "H2": {"Vzz_1e21_V_per_m2": 2.63, "asymmetry": 0.05, "isotope": "2H", "quadrupole_coupling_size_MHz": 0.182, "highest_NQR_line_MHz": 0.138}, "H3": {"Vzz_1e21_V_per_m2": 2.85, "asymmetry": 0.04, "isotope": "2H", "quadrupole_coupling_size_MHz": 0.197, "highest_NQR_line_MHz": 0.15}, "H4": {"Vzz_1e21_V_per_m2": 2.83, "asymmetry": 0.01, "isotope": "2H", "quadrupole_coupling_size_MHz": 0.195, "highest_NQR_line_MHz": 0.147}, "H5": {"Vzz_1e21_V_per_m2": 2.73, "asymmetry": 0.04, "isotope": "2H", "quadrupole_coupling_size_MHz": 0.188, "highest_NQR_line_MHz": 0.143}, "H6": {"Vzz_1e21_V_per_m2": 2.76, "asymmetry": 0.02, "isotope": "2H", "quadrupole_coupling_size_MHz": 0.191, "highest_NQR_line_MHz": 0.144}, "H7": {"Vzz_1e21_V_per_m2": 2.88, "asymmetry": 0.06, "isotope": "2H", "quadrupole_coupling_size_MHz": 0.199, "highest_NQR_line_MHz": 0.152}, "H8": {"Vzz_1e21_V_per_m2": 2.83, "asymmetry": 0.03, "isotope": "2H", "quadrupole_coupling_size_MHz": 0.196, "highest_NQR_line_MHz": 0.148}, "H9": {"Vzz_1e21_V_per_m2": 2.79, "asymmetry": 0.06, "isotope": "2H", "quadrupole_coupling_size_MHz": 0.193, "highest_NQR_line_MHz": 0.147}, "H10": {"Vzz_1e21_V_per_m2": 2.69, "asymmetry": 0.0, "isotope": "2H", "quadrupole_coupling_size_MHz": 0.186, "highest_NQR_line_MHz": 0.139}, "H11": {"Vzz_1e21_V_per_m2": 2.78, "asymmetry": 0.02, "isotope": "2H", "quadrupole_coupling_size_MHz": 0.192, "highest_NQR_line_MHz": 0.145}, "H12": {"Vzz_1e21_V_per_m2": 2.8, "asymmetry": 0.02, "isotope": "2H", "quadrupole_coupling_size_MHz": 0.193, "highest_NQR_line_MHz": 0.146}, "H13": {"Vzz_1e21_V_per_m2": 2.68, "asymmetry": 0.05, "isotope": "2H", "quadrupole_coupling_size_MHz": 0.185, "highest_NQR_line_MHz": 0.141}, "H14": {"Vzz_1e21_V_per_m2": 2.68, "asymmetry": 0.03, "isotope": "2H", "quadrupole_coupling_size_MHz": 0.185, "highest_NQR_line_MHz": 0.14}, "H15": {"Vzz_1e21_V_per_m2": 2.77, "asymmetry": 0.02, "isotope": "2H", "quadrupole_coupling_size_MHz": 0.191, "highest_NQR_line_MHz": 0.144}, "H16": {"Vzz_1e21_V_per_m2": 2.8, "asymmetry": 0.03, "isotope": "2H", "quadrupole_coupling_size_MHz": 0.194, "highest_NQR_line_MHz": 0.146}, "O1": {"Vzz_1e21_V_per_m2": 11.7, "asymmetry": 0.15, "isotope": "17O", "quadrupole_coupling_size_MHz": 7.22, "highest_NQR_line_MHz": 2.16}, "O2": {"Vzz_1e21_V_per_m2": 11.6, "asymmetry": 0.25, "isotope": "17O", "quadrupole_coupling_size_MHz": 7.16, "highest_NQR_line_MHz": 2.12}, "N": {"Vzz_1e21_V_per_m2": -10.9, "asymmetry": 0.12, "isotope": "14N", "quadrupole_coupling_size_MHz": 5.38, "highest_NQR_line_MHz": 4.19}, "S": {"Vzz_1e21_V_per_m2": 3.5, "asymmetry": 0.01, "isotope": "33S", "quadrupole_coupling_size_MHz": 5.87, "highest_NQR_line_MHz": 2.93}, "I": {"Vzz_1e21_V_per_m2": 102, "asymmetry": 0.06, "Vzz_axis": "towards a neighbouring C", "isotope": "127I", "quadrupole_coupling_size_MHz": 1698, "highest_NQR_line_MHz": 509}}}, "ground_state": {"method": "r²SCAN+rVV10", "program": "dft", "energy_above_hull_meV_per_atom": 197, "magnetic_order": "none"}, "notes_on_the_results": {"notes": ["Among the atoms of I, Vzz lies along 2 different directions.", "By Löwdin's projections, I's p orbital along the axis of Vzz holds 1.16 electrons, and the two across it 1.96 each on average. These counts move charge from anions to cations, so they compare only between sites with like neighbours, and to about 0.03 electron. In our tests such counts followed large changes of a gradient, but not always those of about 10%.", "Where the asymmetry is near 1, Vzz's sign and axis say little.", "The remaining notes are on the crystal's structure and ground state.", "Its volume ends 8% smaller than in the measured structure from which it began. The calculation leaves out thermal and zero-point expansion."]}, "run_times": {"this_property": ["r²SCAN+rVV10 single point with electric field gradients (66 atoms, 60 k-points): 70 s on 16 vCPUs (AMD EPYC).", "r²SCAN+rVV10 single point (66 atoms, 60 k-points): 35 s on 16 vCPUs (AMD EPYC).", "Together these used 28 vCPU-minutes."]}}